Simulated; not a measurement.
{"formula": "Na2AgCrBr6", "space_group": "R3", "property": "band gap", "method": {"name": "HSE06, without phonons or spin–orbit coupling", "program": "dft", "known_error": "In our tests on 44 magnetic insulators of 3d metals, HSE06 missed the measured gap, mostly an edge of absorption, by 0.7 eV on average, and was usually too wide."}, "notes": ["The least direct gap is taken within one spin.", "Coordinates of k are in the reciprocal axes of the conventional cell.", "The remaining notes are on the crystal's structure and ground state.", "r²SCAN+U+rVV10 can choose the wrong magnetic order, or give one to a crystal that really has none."], "caution": "The crystal's structure or ground state is in some doubt; see the notes after the results.", "structure": {"cell": {"a": 7.052, "c": 18.358}, "sites": [["Na", "3a", 0, 0, 0], ["Na", "3a", 0, 0, 0.4884], ["Ag", "3a", 0, 0, 0.1963], ["Cr", "3a", 0, 0, 0.6894], ["Br", "9b", 0.0194, 0.3926, 0.4345], ["Br", "9b", 0.0569, 0.6936, 0.2743]], "relaxed_in": "r²SCAN+U+rVV10 (U = 1 eV on Cr)", "starting_structure": "a calculated one from the Alexandria database"}, "values": {"band_gap_eV": 2.3, "gap_type": "indirect", "valence_top_at": "zone-boundary point k = (0.5, 0, 0.5)", "conduction_bottom_at": "zone-boundary point k = (0, 0.5, 1)", "least_direct_gap_eV": 2.5, "least_direct_gap_at": "zone-boundary point k = (0, 0.5, 1)", "sizes_of_the_largest_moments_within_atomic_spheres_μB": {"Cr": 2.97}}, "ground_state": {"method": "r²SCAN+U+rVV10", "program": "dft", "energy_above_hull_meV_per_atom": 44, "band_gap_eV": 1.46, "magnetic_order": "ferromagnetic", "kind_of_order_is_decided_in_this_method": false}, "notes_on_the_results": {"notes": ["Both edges belong to the majority spin.", "The remaining notes are on the crystal's structure and ground state.", "The magnetic order is undecided, since the lowest states are too close to rank with confidence. The spins lie 7.1 Å or more apart and hardly couple, so they would be paramagnetic at all but the lowest temperatures.", "The gap depends on the order: in r²SCAN+U+rVV10 and on the same k-points, another state, with opposed spins and no net moment, has a gap that is 0.13 eV wider."]}, "run_times": {"this_property": ["HSE06 single point with band energies (10 atoms, 3×3×3 k-mesh, bands at 4 k-points, spin-polarised): 32 s on 16 vCPUs (Intel Xeon)."]}}